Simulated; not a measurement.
{"step": "CoH* → Co* + H*", "face": "Co(0001)", "about": "Part of a network of reactions for the thermal atomic layer deposition of Co on itself. The slab was cut from the crystal at rev-vdW-DF2's lattice (a = 2.478, c = 4.003 Å), and is 6.0 Å thick, with its lowest 50% of atoms held. It's a magnet in rev-vdW-DF2, with up to 1.7 μB on an atom, and the learned potentials that proposed its structures take no spin. In rev-vdW-DF2's tests of this slab with Cl, CO and an adatom, a finer k-mesh than the energies' moved an energy of adsorption by up to 0.02 eV (1.2%), a wider cell (where the site was the same) by 0.01 eV (0.7%), and more held layers by 0.02 eV (0.9%), where the percentages are of those energies' mean size. r²SCAN+rVV10 makes the clean slab a stronger magnet than rev-vdW-DF2 does (1.80 μB an atom against 1.67), and can stand apart on it: counted from CH₄ and H₂, it puts a C atom 0.67 eV higher, against at most 0.13 on the pure metals without spin.", "method": "Plane-wave PAW DFT in our DFT code. rev-vdW-DF2 made the structures and vibrations, from starts that learned potentials proposed, and r²SCAN+rVV10, optB88-vdW and RPBE are single points on those structures. optB88-vdW is close kin to rev-vdW-DF2, so their agreement shows little, and RPBE has no dispersion, so it binds large fragments too weakly. A star marks what is adsorbed. Each fragment is alone in its cell on a clean face, where a film that grows is crowded and rough. Energies are electronic, with no zero-point energy unless they say so. The slab is Co64, with its lowest 32 atoms held, in a cell of 0.85 nm² by 20 Å, with a dipole correction. Its k-mesh is 2×2 shifted for structures and 3×3 shifted for energies, which are extrapolated from a Gaussian smearing of 0.2 eV. Each energy had a search for lower electronic states. rev-vdW-DF2's also tested for a magnet, and the other methods have spin only where it found one. Wavenumbers are with the slab held still, so by the reduced mass the stretch of a bond to one of its atoms is too low, by up to about half where that atom is much the lighter. Reactants and products are each at their lowest found, and apart, from runs that aren't among those timed here. Atoms count as bonded within 1.22 times the sum of their covalent radii plus 0.1 Å, and hollows of different stacking aren't told apart.", "search": "The learned potential PET-MAD began 18 scans and 40 guesses with the bonds half made, and refined the lowest, which it also tried at 24 other places. Another learned potential climbed from 32 copies of the lowest tops. DFT tried 4 of the lowest paths, and a lower one may exist. Moves between sites and conformers are taken to be faster than the step. One calculator jumped between all these structures, which is the likely cause of any warning on its trajectory's energy.", "known_errors": ["Against 15 barriers of small molecules on Ru, Rh, Ir and NiAl, derived from measurements (three are those of functionals that match molecular beams, one of them RPBE), the mean absolute error was 0.41 eV (46% of the mean size) in rev-vdW-DF2, 0.50 (55%) in r²SCAN+rVV10, 0.35 (39%) in optB88-vdW and 0.16 (18%) in RPBE. On average rev-vdW-DF2 put the 7 from the gas 0.56 eV (77%) too low, the 5 splittings on the surface 0.29 eV (31%) too low and the 3 recombinations 0.28 eV (22%) too high. In rev-vdW-DF2, 29 differences between them of over 0.2 eV (0.87 on average) were 58% off, and 86% had the right sign. So rev-vdW-DF2 missed our pass mark (0.2 eV and 25%, with differences under 50% off and 85% right in sign). RPBE met it. Trends between faces are barely tested. No measured case had a halogen, a precursor or a large ligand, or was on Mo or a silicide.", "In all 26 whole reactions that were checked against tabulated enthalpies (of metal halides, carbonyls and RuO₄), all four methods put the way from the gaseous precursor to the film too far uphill, by a mean 1.6 to 1.9 eV a molecule (47% to 57% of the mean size). Their spread doesn't show this error, and how it's shared among the steps is unknown.", "A random 162 steps were searched again on PET-MAD alone, about three times as hard and from another seed. In rev-vdW-DF2 its top was over 0.1 eV lower (about 14% of a typical barrier) in 24, and that much higher in 11. Only 10 of the lower ones were converged saddles that lead to the products, and those were at most 0.5 eV lower.", "As a test of the program alone, VASP made r²SCAN+rVV10 single points on the same structures for 1099 steps of smaller fragments without spin. Its barriers differed from our DFT code's by a mean 0.004 eV (0.6% of their mean size), and by at most 0.03."], "outcome": "The top is a saddle that was converged on DFT's forces, with a negative curvature along its mode. DFT relaxations from its two sides gave the structures before and after it. Those could stop at 0.05 eV/Å, so either may be a shelf and no true minimum. The saddle's mode hardly changes the reacting Co–H distance, so it's mainly another motion, such as a turn, a slide or an approach to the slab.", "top_above_the_reactants_eV": {"rev-vdW-DF2": 0.05, "r²SCAN+rVV10": 0.11, "optB88-vdW": 0.04, "RPBE": 0.05, "range": "0.07 eV, of values near zero (0.07 eV without RPBE)"}, "reaction_energy_eV": {"rev-vdW-DF2": -0.29, "r²SCAN+rVV10": -0.34, "optB88-vdW": -0.31, "RPBE": -0.32, "range": "0.05 eV, 16% of their mean size (0.05 eV without RPBE)", "signs": "agree"}, "rates": {"about": "By transition-state theory, at kT/h over the highest in free energy of the top and the two sides, with no tunnelling, diffusion or count of equivalent paths. Where two fragments meet, a constant is per site, and is to be multiplied by both coverages. The adsorbate's atoms vibrate harmonically on a rigid slab, with imaginary modes and those under 50 cm⁻¹ raised to that, which understates the entropy of what is loosely bound.", "°C": [200, 300, 400], "forward": {"rev-vdW-DF2_zero_point_change_to_the_top_eV": -0.02, "rev-vdW-DF2_prefactor_over_the_top_at_300_°C_per_s": "7.8e+12", "log10_rate_constant_per_s": {"rev-vdW-DF2": [12.5, 12.6, 12.6], "r²SCAN+rVV10": [11.9, 12.1, 12.3], "optB88-vdW": [12.6, 12.7, 12.8], "RPBE": [12.5, 12.6, 12.7], "range": [0.7, 0.6, 0.5], "range_without_RPBE": [0.7, 0.6, 0.5]}}, "backward": {"rev-vdW-DF2_zero_point_change_to_the_top_eV": -0.05, "rev-vdW-DF2_prefactor_over_the_top_at_300_°C_per_s": "1.1e+13", "log10_rate_constant_per_s": {"rev-vdW-DF2": [9.8, 10.4, 10.8], "r²SCAN+rVV10": [8.7, 9.5, 10.1], "optB88-vdW": [9.8, 10.4, 10.9], "RPBE": [9.6, 10.2, 10.7], "range": [1.1, 0.9, 0.8], "range_without_RPBE": [1.1, 0.9, 0.8]}}}, "in_rev-vdW-DF2": {"apart": {"CoH*": "Co to 3 Co; H to 3 Co", "Co*": "Co to 3 Co", "H*": "H to 3 Co"}, "along_the_path": {"before": {"eV_against_the_top_on_the_structures_mesh": -0.02, "parting_Co1–H2_Å": 1.68, "bonded": "Co to 3 Co; H to 1 Co"}, "top": {"eV_against_the_top_on_the_structures_mesh": 0.0, "parting_Co1–H2_Å": 1.73, "bonded": "Co to 3 Co; H to 1 Co"}, "after": {"eV_against_the_top_on_the_structures_mesh": -0.17, "parting_Co1–H2_Å": 2.74, "bonded": "Co to 3 Co; H to 3 Co"}}, "at_the_top": {"bonds_to_the_slab_Å": {"Co1–Co(s)": [2.23, 2.25, 2.27], "H2–Co(s)": [1.64]}, "own_bonds_Å": {"Co1–H2": 1.73}, "bader_charge_e": -0.08, "bader_charges_e": {"Co1": 0.18, "H2": -0.26}, "work_function_eV": {"clean": 5.21, "with_it": 4.74}, "d_band_centre_of_the_bonded_atoms_when_clean_eV": -1.39, "moment_of_the_cell_μB": {"clean": 106.89, "with_it": 108.52}, "largest_move_of_a_slab_atom_Å": 0.08, "wavenumbers_cm-1": "254i 113 120 230 737 1353", "structure_Å": "Co1 0.00 0.00 1.71; H2 0.67 1.58 1.53; Co(s) -1.34 -0.66 0.02; Co(s) -0.04 1.57 0.06; Co(s) 1.26 -0.68 0.00"}}, "run_times": ["a search for a fragment's poses with the learned potential PET-MAD (66 atoms): 102 s on 16 vCPUs (AMD EPYC).", "a search for a step's saddles with the learned potential PET-MAD (66 atoms): 543 s on 16 vCPUs (AMD EPYC).", "rev-vdW-DF2 search for a saddle and its ends in our DFT code, with the learned potential PET-MAD choosing the steps, 2 runs (66 atoms): 638 to 1,222 s each on 16 vCPUs (AMD EPYC).", "rev-vdW-DF2 relaxation of a slab in our DFT code (64 atoms): 82 s on 16 vCPUs (Intel Xeon).", "rev-vdW-DF2 single point on a slab in our DFT code, with a search for lower electronic states, 3 runs (64 to 66 atoms): 163 to 474 s each on 16 vCPUs (AMD EPYC, Intel Xeon).", "r²SCAN+rVV10 single point on a slab in our DFT code, with a search for lower electronic states, 2 runs (64 to 66 atoms): 273 to 629 s each on 16 vCPUs (AMD EPYC, Intel Xeon).", "optB88-vdW single point on a slab in our DFT code, with a search for lower electronic states, 2 runs (64 to 66 atoms): 120 to 238 s each on 16 vCPUs (AMD EPYC, Intel Xeon).", "RPBE single point on a slab in our DFT code, with a search for lower electronic states, 2 runs (64 to 66 atoms): 218 to 286 s each on 16 vCPUs (Intel Xeon).", "searches for saddles and their ends with a learned potential, and not DFT (66 atoms): 12 s on one shared H100.", "rev-vdW-DF2 force constants of an adsorbate by finite differences in our DFT code (66 atoms): 266 s on 16 vCPUs (AMD EPYC)."]}